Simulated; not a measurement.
{"formula": "Y2AuAl3", "space_group": "Cm", "property": "plasma frequency and Fermi velocity", "method": {"name": "r²SCAN", "program": "The DFT code and BoltzTraP2 26.3.1", "known_error": "In our tests on 28 metals, its plasma frequencies missed the measured ones by 13% in the median and were mostly too high, most of all in the magnets Fe and FeSn, at 1.7 and 2.6 times the measured."}, "notes": ["BoltzTraP2 interpolated the bands from 440 irreducible k-points. The sums over the Fermi surface are at 300 K, without spin–orbit coupling. The plasma frequency is Drude's, unscreened. All electrons are taken to have one mean free path λ, which isn't calculated. Correlations that make electrons heavier are left out.", "These are the figures of the magnetic order that is given, and can change much with that order."], "caution": "The crystal's structure or ground state is in some doubt; see the notes after the results.", "values": {"plasma_frequency_eV": 3.28, "rms_fermi_velocity_1e5_m_per_s": 4.33, "resistivity_times_mean_free_path_1e-16_ohm_m2": 21.7, "lowest_plasma_frequency_eV": 2.9, "highest_plasma_frequency_eV": 3.66, "resistivity_times_mean_free_path_along_best_axis_1e-16_ohm_m2": 17.0, "resistivity_times_mean_free_path_along_worst_axis_1e-16_ohm_m2": 27.6, "spin_polarisation_of_current_percent": 25}, "structure": {"cell": {"a": 10.507, "b": 4.499, "c": 7.217, "beta": 132.28}, "sites": [["Y", "2a", 0, 0, 0], ["Y", "2a", 0.0835, 0, 0.5855], ["Au", "2a", 0.3721, 0, 0.572], ["Al", "2a", 0.3755, 0, 0.1817], ["Al", "2a", 0.6951, 0, 0.9863], ["Al", "2a", 0.7063, 0, 0.3986]], "relaxed_in": "r²SCAN", "starting_structure": "a calculated one from the Alexandria database"}, "ground_state": {"method": "r²SCAN", "program": "dft", "energy_above_hull_meV_per_atom": 32, "magnetic_order": "ferromagnetic"}, "notes_on_the_results": {"notes": ["The plasma frequency is 3.66 eV at 16° from the normal to the bc plane, 3.25 along b and 2.90 at 16° from c, with a root mean square of 3.28.", "The resistivity times λ is 17.0 × 10⁻¹⁶ Ω m² at 16° from the normal to the bc plane, 23.0 along b and 27.6 at 16° from c, with a harmonic mean of 21.7.", "The mean plasma frequency is 2.60 eV for the majority spin and 2.00 eV for the minority spin, which add in squares. In these sums the two spins have 0.32 and 0.14 states per eV and atom, with root-mean-square velocities of 4.13 and 4.73 × 10⁵ m/s. With one relaxation time, the current's spin polarisation is 25%, in favour of the majority spin.", "The remaining notes are on the crystal's structure and ground state.", "DFT often gives a metal weak moments that the real one lacks, so this one's may not be real.", "The moments vanish in a run with spin–orbit coupling, so the magnetic order that is given may exist only without it."]}, "run_times": {"this_property": ["r²SCAN single point with band energies, 3 runs (6 atoms, 768 k-points, spin-polarised): from 39 s (bands at 163 k-points) to 50 s (bands at 320 k-points) on 16 vCPUs (AMD EPYC), summing to 2.3 min.", "BoltzTraP2, band interpolation and Boltzmann transport, 2 runs (6 atoms, 9 bands): 5 s (163 irreducible k-points) and 6 s (440 irreducible k-points) on 4 vCPUs (Intel Xeon).", "Together these used 38 vCPU-minutes."]}}